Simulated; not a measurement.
{"property": "core-level binding energies and their shifts (XPS)", "surface": "α-cristobalite SiO₂(101) with 4.9 single silanols per nm²", "species": "What this step leaves on the surface.", "step": "Co-reactant's ligand exchange, on α-cristobalite SiO₂(101) with 4.9 single silanols per nm²: first Ru(EtCp)(dmpd) binds at O–H and loses dmpd as Hdmpd; and in this step H₂O replaces the grafted group's EtCp with OH, releasing EtCpH, helped by one H₂O from the gas, which passes the proton on", "equation": "O–Ru(EtCp)* + H₂O + H₂O → O–Ru(OH)* + EtCpH + H₂O", "notation": "A star marks what is bound to the surface. The atoms before a grafted atom count the surface's hydrogens that its ligands have taken, and it may be bonded to more. EtCp is ethylcyclopentadienyl and dmpd is 2,4-dimethylpentadienyl. Energies from the gas include the helping molecule's own adsorption.", "molecules": ["Ru(EtCp)(dmpd), (2,4-dimethylpentadienyl)(ethylcyclopentadienyl)ruthenium (DER)", "H₂O, water", "EtCpH, 1-ethylcyclopentadiene"], "structure_from": "r²SCAN+rVV10 in our DFT code relaxed it, after a search with a learned potential. In that functional the step's energy is +2.35 eV, where a negative one is downhill. That doesn't show that the step occurs, and the product may have lower forms.", "slab": "The slab was cut from the bulk crystal, with two sheets of tetrahedra. Its lowest layers are held at the bulk's places, and their cut bonds are capped with H. Its top was annealed with the learned potential PET-MAD-S 1.6, and r²SCAN+rVV10 then chose among several forms. Here its cell has 65 O, 32 Si, 16 H and Ru in all, on 1.63 nm², which makes 0.61 of the added species per nm².", "definition": "A binding energy is the energy that takes one electron out of that atom's core shell, with the other electrons relaxed and the nuclei held, as in the main line of an X-ray photoelectron spectrum (XPS). It counts from the clean face's vacuum level, with the substrate's own lines held where they are on the clean face, as spectra are aligned in practice. A measured spectrum counts from the sample's Fermi level, and so lies several eV lower, so it's the distances between the lines here, the substrate's included, that compare with one. A shift is this line less the other, so that a positive one is a higher binding energy. Its initial-state part is the change in the depth of the shell's Kohn–Sham level without a hole, and its final-state part is the rest, which is negative where the hole is better screened. Satellites, multiplets and vibrations are left out.", "method": "Plane-wave PAW DFT in VASP 6.6.1, in r²SCAN, HSE06 and PBEsol, all on that one structure, with a cutoff of 450 eV, real-space projectors, Gaussian smearing of 0.05 eV, the Γ point, and the Coulomb kernel cut off across the vacuum. The PAW files are O, Si_GW, H and Ru. Each energy is the difference of two self-consistent total energies, with and without the hole (ΔSCF). The hole is spherical and has no spin, and the rest of the core is frozen. The runs are spin-polarised, with the total moment held at 4 μB. The electron leaves the slab. Our own classical correction turns the thin slab, with a hole in every cell, into a thick solid with one hole. It treats the hole as a charge in a layered dielectric (after Komsa and Pasquarello, Phys. Rev. Lett. 110, 095505, 2013), whose permittivity is the slab's own answer to a field in r²SCAN. With a hole the bands' fillings are held, with few or no empty bands, so VASP's warnings of too few bands and of their order are expected. The energy is minimised until a step gains under 3 meV, or for at most 21 steps (twice, if those still gain over 30), in PBEsol from the ground state's orbitals, and then in each other functional from the last one's. That aims at the state which grows out of the ground state, though where the hole pulls an empty level down, electrons can drift into it. Charges are Bader's, from critic2, and count the hole's own. They're only a rough guide to a shift, since a hole makes its atom's basin swell, and the border between two atoms of one element moves easily. So a species' gain of Bader electrons overstates what the hole draws from the slab, most of all where its atom is bonded to the surface. A bond here is a distance within about 0.4 Å of the sum of two covalent radii.", "scale": "The calculation gives only differences, so each functional is made to match one measured line of each element, which no shift depends on: Ru 3d5/2 at 280 eV from the Fermi level in ruthenium (as given by the X-Ray Data Booklet), with HSE06 made to match r²SCAN on RuCp2 gas instead; O 1s at 539.9 eV in H2O gas (as given by Ozaki et al., 2016); Si 2p3/2 at 107.1 eV in SiH4 gas (our estimate from the 107.3 eV that Ozaki et al., 2016 give for Si 2p, which we take for the doublet's centre). ", "known_errors": "Our lab check was on OH, water and small molecules on oxides, half of them on TiO₂. r²SCAN missed 14 measured shifts between two lines of one element in one sample by 0.30 eV on average, or 11% of their mean size (HSE06 by 0.31 eV and PBEsol by 0.29 eV), and by 1.1 at most, and had the right sign in 14 of the 14 of 0.2 eV or more. It missed 4 distances between lines of unlike elements by 0.34 eV on average, or 0.16% (HSE06 by 0.26 eV and PBEsol by 0.53 eV), and by 0.5 at most. That met our own marks. It had no case like this one, with such a species on this sort of substrate, so these values' errors may be larger. A transition metal's own line in a compound is less sure: r²SCAN missed 6 measured shifts of Ti, Cr, Fe and Co between gases by 0.45 eV on average, or 18% (HSE06 by 0.30 eV). The scale of Ru is set in a metallic crystal, and carries over to other materials less well. On such scales r²SCAN's binding energies of gases were off from measurements by -0.1 to +0.1 eV for Sn, -1.2 to -0.3 eV for Ti, -1.1 to -0.3 eV for Cr, +0.3 to +0.4 eV for Fe and +0.2 to +0.9 eV for Co (at most 0.3%), and no other element was tested. A distance between such a line and another element's has that error too, and shifts between like compounds should be surer. On the molecules by which we chose the PAW files, r²SCAN's shifts differed on average from those of all-electron PySCF, whose whole core relaxes, by 0.34 eV for Ru (5%; 3 molecules; 0.07 eV in the final-state part alone), 0.03 eV for O (2%; 8 molecules; 0.05 eV in the final-state part alone) and 0.18 eV for Si (7%; 6 molecules; 0.11 eV in the final-state part alone). In tests on a few insulators and semiconductors, a line moved by 0.03 eV on average and 0.16 at most with the holes twice as far apart, at the same coverage (21 holes, in PBEsol); by 0.03 eV on average and 0.10 at most with a thicker slab (9 holes, in PBEsol); by 0.01 eV on average and 0.08 at most with a finer k-mesh (15 holes, in PBEsol); by 0.03 eV on average and 0.13 at most with a cutoff of 600 eV and exact projectors (9 holes, in r²SCAN). Between our thin slabs of one compound, the distance of the substrate's own lines from each other varies by up to about 0.4 eV (0.7 in SrTiO₃). No shift of a surface species from a free molecule was checked against measurements, and such a one also has the error of the face's vacuum level. The lines are for this coverage, and include the field of the species in the other cells. In three PBEsol tests outside metals, a quarter of the coverage moved a line by 0.14 to 0.37 eV, or 14 to 27% of the species' change to the vacuum level. A line also depends on its structure: bonds 0.02 Å shorter moved one molecule's Hf 4f by 0.22 eV.", "doubts_on_the_structure": ["Each line's atom is described by its bonds in the structure that was used."], "substrate": {"about": "Its own lines are of a hole on one atom near the clean slab's middle, which is only 4 Å under its outermost atoms, moved by their initial-state shifts to the mean of that element's atoms there.", "binding_energy_eV": {"Si 2p3/2": {"r²SCAN": 108.64, "HSE06": 108.69, "PBEsol": 108.4}, "O 1s": {"r²SCAN": 537.97, "HSE06": 537.95, "PBEsol": 537.94}}, "electronic_permittivity_in_the_slab's_middle_in_r²SCAN": 2.2, "change_of_the_vacuum_level_from_the_clean_face's_in_r²SCAN_eV": -0.35}, "lines": [{"line": "Ru 3d5/2", "atom": "Ru1", "which_is": "Ru in HORu, bonded to O, and to 2 O of the surface", "atoms_like_it_with_itself": 1, "bond_lengths_ang": {"O": [1.95], "surface O": [1.96, 2.47]}, "height_over_the_clean_face's_outermost_heavy_atom_ang": 0.7, "doubt": "Its energy was slow to settle, probably as electrons drifted into a level that the hole pulls down. So every functional's value may include some or all of that transfer, and a measured line may be split, or lie higher. The atom has a moment, so its measured line is split by the hole's spin, and this is only about the mean of those parts. The functionals differ by over 1 eV, which is far more than usual.", "binding_energy_eV": {"r²SCAN": 288.98, "HSE06": 289.43, "PBEsol": 288.38}, "shifts": [{"from": "free Ru(EtCp)(dmpd)'s Ru bonded to 10 C", "eV": {"r²SCAN": 3.37, "HSE06": 3.81, "PBEsol": 2.84}, "initial-state_part_in_r²SCAN_eV": 2.72, "final-state_part_in_r²SCAN_eV": 0.65}], "in_r²SCAN": {"bader_charge_without_and_with_the_hole_e": [1.15, 1.18], "species'_gain_of_bader_electrons_with_the_hole": 0.69, "moment_without_and_with_the_hole_muB": [3.28, 2.48], "correction_for_the_hole's_images_already_included_eV": 2.03}}, {"line": "O 1s", "atom": "O2", "which_is": "O in HORu, bonded to H and Ru", "atoms_like_it_with_itself": 1, "bond_lengths_ang": {"H": [0.96], "Ru": [1.95]}, "hydrogen_bonds": ["accepted from O, 1.66 Å from the H"], "height_over_the_clean_face's_outermost_heavy_atom_ang": 1.6, "binding_energy_eV": {"r²SCAN": 537.77, "HSE06": 537.75, "PBEsol": 537.86}, "shifts": [{"from": "the substrate's own line", "eV": {"r²SCAN": -0.2, "HSE06": -0.2, "PBEsol": -0.08}, "initial-state_part_in_r²SCAN_eV": 0.16, "final-state_part_in_r²SCAN_eV": -0.36}, {"from": "free H2O's O bonded to 2 H", "eV": {"r²SCAN": -2.12, "HSE06": -2.15, "PBEsol": -2.04}, "initial-state_part_in_r²SCAN_eV": 0.74, "final-state_part_in_r²SCAN_eV": -2.86}], "in_r²SCAN": {"bader_charge_without_and_with_the_hole_e": [-1.2, -0.74], "species'_gain_of_bader_electrons_with_the_hole": 0.3, "moment_without_and_with_the_hole_muB": [0.13, 0.03], "correction_for_the_hole's_images_already_included_eV": 2.17}}, {"line": "O 1s", "atom": "O3", "which_is": "surface O bonded to H and Si, and to Ru of the species", "atoms_like_it_with_itself": 1, "bond_lengths_ang": {"H": [0.96], "Si": [1.65], "species Ru": [2.47]}, "height_over_the_clean_face's_outermost_heavy_atom_ang": 0.1, "binding_energy_eV": {"r²SCAN": 539.22, "HSE06": 539.24, "PBEsol": 539.14}, "shifts": [{"from": "the substrate's own line", "eV": {"r²SCAN": 1.25, "HSE06": 1.29, "PBEsol": 1.2}, "initial-state_part_in_r²SCAN_eV": 0.98, "final-state_part_in_r²SCAN_eV": 0.27}], "in_r²SCAN": {"bader_charge_without_and_with_the_hole_e": [-1.42, -0.84], "correction_for_the_hole's_images_already_included_eV": 2.03}}, {"line": "O 1s", "atom": "O4", "which_is": "surface O bonded to Si, and to Ru of the species", "atoms_like_it_with_itself": 1, "bond_lengths_ang": {"Si": [1.62], "species Ru": [1.96]}, "height_over_the_clean_face's_outermost_heavy_atom_ang": -0.4, "binding_energy_eV": {"r²SCAN": 536.94, "HSE06": 536.91, "PBEsol": 537.07}, "shifts": [{"from": "the substrate's own line", "eV": {"r²SCAN": -1.03, "HSE06": -1.04, "PBEsol": -0.87}, "initial-state_part_in_r²SCAN_eV": -0.19, "final-state_part_in_r²SCAN_eV": -0.84}], "in_r²SCAN": {"bader_charge_without_and_with_the_hole_e": [-1.38, -0.82], "moment_without_and_with_the_hole_muB": [0.14, 0.04], "correction_for_the_hole's_images_already_included_eV": 2.02}}], "agreement_of_the_functionals": {"shifts_whose_sign_they_agree_on": 4, "shifts_whose_sign_they_disagree_on": 0, "other_shifts_within_0.1_eV_of_zero_in_one_or_more": 1, "their_mean_span": "0.29 eV, or 18% of the shifts' mean size"}, "clean_face's_top_atoms'_binding_energies_in_r²SCAN_eV": ["O bonded to H and Si, 0.3 Å deep: 538.52", "O bonded to 2 Si, 1.3 Å deep: 538.13", "O bonded to 2 Si, 1.9 Å deep: 538.04", "O bonded to 2 Si, 2.9 Å deep: 537.98"], "structure": {"about": "In Å, with z along the outward normal. The atoms with lines are numbered, and the rest of the species and the slab's nearest atoms follow.", "cell_ang": [[12.857, 0.0, 0.0], [-2.052, 12.692, 0.0], [0.0, 0.0, 21.0]], "atoms": ["Ru1 0.00 0.00 0.00", "O2 1.28 -1.17 0.89", "O3 2.04 1.25 -0.62", "O4 -1.34 0.96 -1.05", "H 1.00 -1.75 1.60", "H 2.77 0.80 -0.19", "Si -1.57 0.27 -2.50", "Si 2.30 1.91 -2.11", "H 2.10 -2.03 -0.27", "H -1.50 3.34 -0.61", "O 0.92 2.69 -2.43", "O -0.71 -1.12 -2.51", "O -1.01 1.28 -3.64", "O 2.67 -2.47 -0.94", "O 3.55 2.91 -2.02", "O 2.50 0.75 -3.21", "O -3.08 -0.17 -2.82", "Si -0.22 2.69 -3.58", "O -1.80 4.25 -0.70", "O -4.39 2.04 -2.61"]}, "run_times": ["the ground state of a slab in VASP, in PBEsol and then r²SCAN and then HSE06, with its answer to a field (114 atoms): 1,853 s on 16 vCPUs (Intel Xeon).", "a core hole of a slab in VASP, in PBEsol and then r²SCAN and then HSE06, 4 runs (114 atoms): 1,146 to 1,843 s each on 16 vCPUs (AMD EPYC, Intel Xeon)."]}